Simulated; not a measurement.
{"formula": "KCuThSe2S", "space_group": "Cmcm", "property": "band gap", "method": {"name": "HSE06, without phonons or spin–orbit coupling, but for the values that name the coupling", "program": "dft", "known_error": "In our tests on 80 compounds of Cu or Ag, HSE06 missed the measured gap by 0.35 eV on average, and was usually too narrow."}, "notes": ["The change that spin–orbit coupling makes to the gap is from HSE06 made self-consistent with it.", "Coordinates of k are in the reciprocal axes of the conventional cell."], "structure": {"cell": {"a": 4.15, "b": 14.058, "c": 10.633}, "sites": [["K", "4c", 0, 0.2654, 0.25], ["Cu", "4c", 0, 0.5328, 0.25], ["Th", "4a", 0, 0, 0], ["Se", "8f", 0, 0.3641, 0.5652], ["S", "4c", 0, 0.9419, 0.25]], "relaxed_in": "r²SCAN+rVV10", "starting_structure": "a calculated one from the Open Quantum Materials Database"}, "values": {"band_gap_eV": 2.57, "gap_type": "indirect", "valence_top_at": "Γ", "conduction_bottom_at": "zone-boundary point k = (0, 1, 0)", "least_direct_gap_eV": 2.64, "least_direct_gap_at": "zone-boundary point k = (0, 1, 0)", "band_gap_with_spin_orbit_eV": 2.51, "least_direct_gap_with_spin_orbit_eV": 2.64}, "ground_state": {"method": "r²SCAN+rVV10", "program": "dft", "energy_above_hull_meV_per_atom": 0, "band_gap_eV": 1.93, "band_gap_with_spin_orbit_eV": 1.91, "magnetic_order": "none"}, "run_times": {"this_property": ["HSE06 single point with band energies (12 atoms, 48 k-points, bands at 1 k-point): 45 s on 16 vCPUs (Intel Xeon).", "HSE06 single point (12 atoms, 12 k-points): 8 s on 16 vCPUs (AMD EPYC).", "HSE06+SOC single point (12 atoms, 12 k-points): 75 s on 16 vCPUs (AMD EPYC).", "Together these used 34 vCPU-minutes."]}}